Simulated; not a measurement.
{"formula": "BaSi2O5", "space_group": "Pnma", "property": "the electronic and static permittivities, Born charges and optical vibrations at Γ", "method": {"name": "the dielectric response, starting from the crystal as relaxed in HSE06+D3", "program": "our DFT code", "run_in": "HSE06+D3", "as_run": ["Our DFT code calculated the response to a field and the vibrations at Γ by perturbation theory in HSE06+D3, for the relaxed crystal. The force constants come from a coarser k-mesh than usual, and are corrected by the change that r²SCAN shows between the two."], "by_quantity": ["birefringence: HSE06+D3, of the electrons alone, at long wavelengths; in size", "refractive index: HSE06+D3, of the electrons alone, at long wavelengths"], "in_general": "Perturbation theory gives the electronic permittivity and, except in most magnets, the Born charges. Where it can't take the ground state's functional, another stands in. Harmonic vibrations give the ions' part. Against measurements, r²SCAN's electronic permittivity was typically 5% off (HSE06's 2%), at worst 31% high or 66% low, and the top frequency 3%. Across 120 crystals, r²SCAN's static permittivity was typically 4% off below 20, and 21% above. Our DFT code gives the electrons' response and force constants. A repeat uses VASP. Our own scripts take slopes where runs give only forces or Berry phases, impose symmetry and sum rules, find the modes, and apply Gonze and Lee's formulas."}, "notes": ["Our DFT code calculated the response to a field and the vibrations at Γ by perturbation theory in HSE06+D3, for the relaxed crystal. The force constants come from a coarser k-mesh than usual, and are corrected by the change that r²SCAN shows between the two."], "structure": {"cell": {"a": 13.43, "b": 7.636, "c": 4.573}, "sites": [["Ba", "4c", 0.0426, 0.25, 0.2115], ["Si", "8d", 0.1828, 0.5481, 0.6306], ["O", "4c", 0.3401, 0.25, 0.0318], ["O", "8d", 0.0858, 0.0376, 0.7593], ["O", "8d", 0.2185, 0.0568, 0.338]], "relaxed_in": "HSE06+D3", "starting_structure": "a measured one from the Crystallography Open Database"}, "values": {"electronic_permittivity": 2.59, "static_permittivity": 7.5, "refractive_index": 1.609, "birefringence": 0.028, "lowest_optical_vibration_at_Γ_in_cm⁻¹": 51, "highest_vibration_at_Γ_without_the_longitudinal_shift_in_cm⁻¹": 1196, "highest_vibration_at_Γ_with_the_longitudinal_shift_in_cm⁻¹": 1197}, "notes_on_the_results": {"notes": ["Electronic permittivity ε∞, with the ions held: 2.63 along a, 2.60 along b and 2.54 along c, with a mean of 2.59. Well below the gap and above the vibrations, the mean gives a refractive index of 1.609, and the birefringence is 0.028.", "Born charges in e, as means over directions: Ba +2.64, Si +3.13, O1 −1.79 (principal values −2.89, −1.38 and −1.11), O2 −1.77 (principal values −2.13, −1.70 and −1.49), O3 −1.78 (principal values −2.75, −1.55 and −1.05).", "Static permittivity, with the ions free and the cell held: 6.30 along a, 7.96 along b and 8.25 along c, with a mean of 7.51. Of the 4.92 that the ions add to the mean, 1.16 comes from the vibration at 95 cm⁻¹ (kinetic energy 51% Ba, 29% O and 20% Si), 1.05 from that at 115 cm⁻¹ (48% Ba, 32% O and 20% Si) and 0.55 from that at 141 cm⁻¹ (55% O, 33% Ba and 11% Si). The polar vibrations' mean frequency, weighted by what each adds and taken over inverse squares, is 135 cm⁻¹.", "Optical vibrations at Γ, without the longitudinal shift, run from 51 to 1196 cm⁻¹, and number 93. The lowest one's kinetic energy is 71% O and 27% Si, and the highest one's 61% O and 39% Si. With the field that a long polar wave brings, the highest frequency in any direction is 1197 cm⁻¹."]}, "run_times": {"this_calculation": ["Our DFT code, HSE06+D3 DFPT Γ-point phonons with their ground state (32 atoms, 8 k-points): 15 min on 16 vCPUs (Intel Xeon).", "Our DFT code, r²SCAN DFPT Γ-point phonons with their ground state, 2 runs (32 atoms): 60 s (24 k-points) and 71 s (8 k-points) on 16 vCPUs.", "Our DFT code, HSE06 single point (32 atoms, 6 k-points): 22 s on 16 vCPUs (AMD EPYC).", "Our DFT code, HSE06 DFPT permittivity and Born charges with their ground state (32 atoms, 6 k-points): 4.3 min on 16 vCPUs (AMD EPYC).", "Together these used 5.8 vCPU-hours."]}}